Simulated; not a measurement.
{"formula": "YRhAs", "space_group": "P2_1/m", "property": "orbital make-up of the electronic states", "method": {"name": "r²SCAN, with Löwdin's projections of the states", "program": "our DFT code", "known_error": "In our tests on 61 crystals, our DFT code and VASP agreed within 0.05 eV on a centre and 1 point on a share nine times in ten, but another choice of orbitals often changes a share by 10 to 60% of itself, and typically moves a centre by 0.1 eV, or by 0.3 for an early metal's d and 0.7 for a metal's p."}, "notes": ["Our DFT code projects the states on free atoms' orbitals, made orthogonal by Löwdin's method, and our own script averages over energy, so counts and shares are approximate.", "A shell's centre is the mean energy of the middle 80% of its filled states, over all its element's atoms, and its marks are the means around their 10% and 90% points. Its count includes its share of the bonds, so a formally empty shell has one too.", "Energies are from the Fermi level, and states are counted down to −12 eV, or −17 for Y 4d, As 4s and As 4p. A shell may have gaps between its marks, so its centre is a mean and needn't be a level. Weight in a distant band can pull a mark far out, and the centre too.", "Densities of states are of both spins, and are converged to about 5%, except beside narrow peaks and in dips. Those at the Fermi level are averaged over about 0.1 eV, so beside a steep edge they take in its tail.", "The rest of the states lies in shells that aren't named, such as most elements' outer s, or in no orbital, as between the atoms. Most metals' empty p shells aren't projected on, so their neighbours' counts and shares take in part of that weight.", "The d shell of Y is wide enough to take in part of the neighbours' states, so its weight in the filled states and at the Fermi level can be too high."], "caution": "The crystal's structure or ground state is in some doubt; see the notes after the results.", "values": {"filled_shells": {"Y 4d": {"electrons_per_atom": 2.2, "centre_eV": -2.63, "lower_mark_eV": null, "upper_mark_eV": -0.4}, "Rh 4d": {"electrons_per_atom": 8.4, "centre_eV": -2.28, "lower_mark_eV": -4.5, "upper_mark_eV": -0.7}, "As 4s": {"electrons_per_atom": 1.5, "centre_eV": -11.65, "lower_mark_eV": -12.1, "upper_mark_eV": -9.1}, "As 4p": {"electrons_per_atom": 3.6, "centre_eV": -3.84, "lower_mark_eV": -5.4, "upper_mark_eV": -1.0}}, "states_at_the_fermi_level_per_eV_per_atom": 0.59, "mean_states_per_eV_per_atom_in_ranges_from_the_fermi_level": {"−1.5 to 0 eV": 0.85, "−0.3 to 0 eV": 0.78, "0 to 0.3 eV": 0.46, "0 to 1.5 eV": 0.28}, "shares_at_the_fermi_level_percent": {"Rh 4d": 51, "Y 4d": 24, "As 4p": 20, "As 4s": 1, "the rest": 5}, "states_at_the_fermi_level_per_eV_per_atom_of_its_element": {"Y 4d": 0.43, "Rh 4d": 0.89, "As 4s": 0.014, "As 4p": 0.35}}, "structure": {"cell": {"a": 6.886, "b": 4.022, "c": 11.987, "beta": 91.06}, "sites": [["Y", "2e", 0.0271, 0.25, 0.2065], ["Y", "2e", 0.5274, 0.25, 0.1219], ["Y", "2e", 0.6568, 0.25, 0.4215], ["Rh", "2e", 0.1574, 0.25, 0.9559], ["Rh", "2e", 0.6391, 0.25, 0.7059], ["Rh", "2e", 0.9959, 0.25, 0.5892], ["As", "2e", 0.2251, 0.25, 0.417], ["As", "2e", 0.2687, 0.25, 0.7479], ["As", "2e", 0.7737, 0.25, 0.9256]], "relaxed_in": "r²SCAN", "starting_structure": "a calculated one from the Alexandria database"}, "ground_state": {"method": "r²SCAN", "program": "our DFT code", "energy_above_hull_meV_per_atom": 47, "magnetic_order": "none"}, "notes_on_the_results": {"notes": ["Part of Y 4d lies far down, among the s bands, which pull its lower mark down to −8.2 eV, so that isn't given as a value.", "Within 1.5 eV of the Fermi level the density of states, per eV and atom and averaged over about 0.1 eV, is highest (1.33) at the lower end of that range. Within 1.5 eV of the Fermi level it is lowest (0.19) at +0.65 eV.", "The remaining notes are on the crystal's structure and ground state.", "Another structure of this formula, one built by analogy with a form of CeRhAs, in space group Pnma, lies 5 meV per atom below the crystal."]}, "run_times": {"this_property": ["Our DFT code, r²SCAN single point with density of states (18 atoms, 135 k-points, 960-point k-mesh for the density of states): 2.3 min on 16 vCPUs (Intel Xeon)."]}}